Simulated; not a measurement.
{"formula": "TlNpTaO6", "space_group": "Imma", "property": "band gap", "method": {"name": "HSE06, without phonons or spin–orbit coupling", "program": "dft", "known_error": "We have no test on such magnets, and in our tests on four magnetic dioxides of actinides HSE06 missed the measured gap by 0.3 eV on average."}, "notes": ["Whether the gap is direct is judged in the zone of the magnetic cell, which is twice as large as the crystal's primitive cell and folds its bands.", "Spin–orbit coupling, which is left out, splits a partly filled f shell, and may change this gap markedly.", "The remaining notes are on the crystal's structure and ground state.", "A partly filled 5f shell has several states in r²SCAN, and a calculation can end in one that is up to 0.1 eV per atom above the lowest, with another gap and another ranking of the magnetic orders.", "The ground state's moments on neptunium are the spins alone, without the orbital moments that spin–orbit coupling brings. The real moments on neptunium, and their order, may be quite different, or they may vanish.", "r²SCAN puts the filled 5f levels of neptunium too high and the empty ones too low, so the real gap may be much wider than r²SCAN's, as it was by 1.5 to 2 eV in our tests of three dioxides.", "r²SCAN can choose the wrong magnetic order, or give one to a crystal that really has none."], "caution": "The crystal's structure or ground state is in some doubt; see the notes after the results.", "values": {"band_gap_eV": 3.34, "gap_type": "indirect", "least_direct_gap_eV": 3.44, "band_gap_with_spin_orbit_eV": null}, "structure": {"cell": {"a": 7.424, "b": 7.789, "c": 10.687}, "sites": [["Tl", "4e", 0, 0.25, 0.5628], ["Np", "4a", 0, 0, 0], ["Ta", "4c", 0.25, 0.25, 0.25], ["O", "4e", 0, 0.25, 0.3087], ["O", "4e", 0, 0.25, 0.9304], ["O", "16j", 0.1967, 0.0696, 0.1239]], "relaxed_in": "r²SCAN", "starting_structure": "a calculated one from the Alexandria database"}, "ground_state": {"method": "r²SCAN", "program": "dft", "energy_above_hull_meV_per_atom": 47, "band_gap_eV": 1.89, "band_gap_with_spin_orbit_eV": 1.56, "magnetic_order": "antiferromagnetic"}, "notes_on_the_results": {"notes": ["HSE06 with spin–orbit coupling isn't set up here for magnets. The change that the coupling makes in r²SCAN would leave a gap of 3.01 eV, but what it does to this partly filled shell there needn't hold in HSE06.", "The remaining notes are on the crystal's structure and ground state.", "The ground state's band edges weren't searched for again with spin–orbit coupling, so its gap with that may be too wide."]}, "run_times": {"this_property": ["HSE06 single point with band energies, 2 runs (36 atoms, 18 k-points, bands at 6 k-points, spin-polarised): 10 to 16 min each on 32 vCPUs (Intel Xeon).", "PBEsol+U single point, 2 runs (36 atoms, 4 k-points, spin-polarised): 36 to 39 s each on 4 vCPUs (Intel Xeon).", "PBEsol+U search for the lowest filling of the orbitals (36 atoms, 4 k-points, spin-polarised, light settings): 2.1 min on 4 vCPUs (Intel Xeon).", "Together these used 14 vCPU-hours."]}}